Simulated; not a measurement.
{"formula": "GaTe", "space_group": "C2/m", "property": "the elastic constants, and the bulk, shear and Young's moduli, in a hybrid", "method": {"name": "small strains in a hybrid, starting from the crystal as relaxed in r²SCANh", "program": "dft", "run_in": "r²SCANh", "as_run": ["The DFT code strained the relaxed crystal in r²SCANh. Its stresses are corrected for a coarse k-mesh by runs of r²SCAN."], "by_quantity": ["bulk modulus: r²SCANh, Hill's mean"], "in_general": "The crystal is strained slightly along each independent direction, in the hybrid that relaxed it and its own magnetic order. Each cell's atoms are relaxed on a coarse k-mesh, and r²SCAN's change of stress on a fine one corrects for that, except in a magnetic or correlated insulator, or where a strain nearly closes r²SCAN's gap. The moduli are Hill's means at 0 K. The DFT code relaxes the crystal and each strained cell's atoms, and gives the stresses. Our own scripts combine them and fit the constants."}, "notes": ["The DFT code strained the relaxed crystal in r²SCANh. Its stresses are corrected for a coarse k-mesh by runs of r²SCAN."], "caution": "Some of these results are doubtful; see the notes after them.", "values": {"bulk_modulus_in_GPa": 16, "shear_modulus_in_GPa": 11, "Young's_modulus_in_GPa": 26}, "structure": {"cell": {"a": 18.26, "b": 4.09, "c": 10.82, "beta": 107.77}, "sites": [["Ga", "4i", 0.0623, 0, 0.0833], ["Ga", "4i", 0.2631, 0, 0.6957], ["Ga", "4i", 0.3608, 0, 0.5861], ["Te", "4i", 0.0443, 0, 0.3209], ["Te", "4i", 0.3342, 0, 0.3315], ["Te", "4i", 0.3489, 0, 0.9433]], "relaxed_in": "r²SCANh", "starting_structure": "a measured one from the Crystallography Open Database"}, "notes_on_the_results": {"notes": ["Elastic constants in GPa (atoms relaxed under strains of about 1%, x along a and y in the plane of a and b): C₁₁ = 15.6, C₁₂ = 9.9, C₁₃ = 11.0, C₂₂ = 75.2, C₂₃ = 9.4, C₃₃ = 46.6, C₄₄ = 14.3, C₅₅ = 11.2, C₆₆ = 10.7, C₁₅ = 6.1, C₂₅ = 5.5, C₃₅ = 14.4, C₄₆ = 8.8.", "A polycrystal, by Hill's mean: bulk modulus 15.8 GPa, shear modulus 10.8 GPa, Young's modulus 26.4 GPa, Poisson's ratio 0.22. The crystal is so anisotropic that the mean is only a rough guide, since Reuss's and Voigt's bounds put the bulk modulus between 9.7 and 22.0 GPa and the shear modulus between 7.2 and 14.4 GPa.", "Held at the hybrid's lattice and not its own, and with its atoms relaxed, r²SCAN gives a bulk modulus of 16.2 GPa and a shear modulus of 10.6 GPa."]}, "run_times": {"this_calculation": ["r²SCAN relaxation in a fixed cell for the elastic constants, 9 runs (12 atoms, 60 k-points): from 15 s (3 steps) to 62 s (6 steps) on 16 vCPUs, summing to 5.3 min.", "r²SCANh relaxation in a fixed cell for the elastic constants, 8 runs (12 atoms, 15 k-points, 4 steps): 2.8 to 5.1 min each on 16 vCPUs, summing to 32 min.", "r²SCAN single point for the elastic constants, 16 runs (12 atoms): from 4 s (15 k-points) to 15 s (60 k-points) on 4 vCPUs (AMD EPYC), summing to 2.4 min.", "Together these used 10 vCPU-hours."]}}